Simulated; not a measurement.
{"formula": "FeAl3", "space_group": "P4_2/mnm", "property": "spin–orbit splittings at the band edges", "method": {"name": "r²SCAN with spin–orbit coupling", "program": "dft", "known_error": "In our tests on 11 semiconductors with no atom heavier than tellurium, r²SCAN's split-off energies were typically 5% under the measured ones (in Carrier and Wei, arXiv:cond-mat/0403409), while its gaps are usually too narrow, and its spin splittings have had only one test against measurement (Sakano et al., arXiv:1205.3005)."}, "notes": ["The bands, and so the gap, were made self-consistent with spin–orbit coupling, with no atom moved.", "The crystal has an inversion, which with time reversal keeps every level twofold, so no band's spins are split.", "Coordinates of k are in the reciprocal axes of the conventional cell.", "The remaining notes are on the crystal's structure and ground state.", "r²SCAN puts the magnetic metals Cr, Fe and Co too low in energy beside many of their compounds, so one that has been made can seem unstable, most of all where that element is among its competing phases.", "In an intermetallic compound, boride, carbide or silicide of a transition metal, the gap in r²SCAN can be too wide as well as too narrow."], "structure": {"cell": {"a": 6.239, "c": 6.266}, "sites": [["Fe", "4f", 0.1545, 0.1545, 0], ["Al", "4c", 0, 0.5, 0], ["Al", "8j", 0.344, 0.344, 0.2628]], "relaxed_in": "r²SCAN", "starting_structure": "a calculated one from the Alexandria database"}, "values": {"r²SCAN_gap_without_the_coupling_eV": 0.28, "r²SCAN_gap_with_the_coupling_eV": 0.28, "valence_top_at": "A", "conduction_bottom_at": "near k = (0, 0, 0.4)", "valence_spin_splitting_meV": 0, "valence_spin_splitting_coefficient_α_eV_Å": 0, "conduction_spin_splitting_meV": 0, "conduction_spin_splitting_coefficient_α_eV_Å": 0}, "ground_state": {"method": "r²SCAN", "program": "dft", "energy_above_hull_meV_per_atom": 19, "magnetic_order": "none"}, "notes_on_the_results": {"notes": ["Without the coupling, neither edge is a threefold level that lies clear of the other bands, so no split-off energy is given."]}, "run_times": {"this_property": ["r²SCAN+SOC single point with band energies (16 atoms, 54 k-points, with a search for the band edges): 2.8 min on 16 vCPUs (AMD EPYC)."]}}